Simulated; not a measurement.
{"formula": "Nb2O5", "space_group": "C2/c", "property": "point defect", "of": {"defect": "C on O's site", "site": ["O", "8f", 0.1099, 0.4453, 0.9733]}, "method": {"name": "HSE06 supercell at one k-point, with the atoms relaxed from where r²SCAN left them after a search in PBEsol, and corrected for its size, with r²SCAN's changes of energy in a larger supercell of 168 atoms", "program": "VASP 6.6.1, with our DFT code for the band gap and the permittivities, and pydefect 0.10.1 for the correction", "known_error": "Only two deep acceptors' levels were checked, which were 0.06 and 0.13 eV deeper than measured; those tests had no larger supercell and no relaxation in the hybrid."}, "notes": ["In such a compound of Nb, HSE06's gap may be too wide as well as too narrow, and the levels' depths err with it.", "The remaining notes are on the crystal's structure and ground state.", "In a wide-gap oxide of Ti, V, Nb, Ta, Mo or W, the gap in r²SCAN is typically 0 to 15% below the measured edge of absorption, by our tests."], "caution": "Some of these results are doubtful; see the notes after them.", "values": {"host_band_gap_eV": 4.1, "stable_charges": [4, 1, -2], "further_charges_may_be_stable": true, "transition_levels": [{"charges": "+4/+1", "above_valence_band_eV": 3.23, "below_conduction_band_eV": 0.87}, {"charges": "+1/-2", "above_valence_band_eV": 3.36, "below_conduction_band_eV": 0.74}]}, "structure": {"cell": {"a": 12.795, "b": 4.893, "c": 5.579, "beta": 104.56}, "sites": [["Nb", "8f", 0.1403, 0.2423, 0.251], ["O", "4e", 0, 0.1058, 0.25], ["O", "8f", 0.1099, 0.4453, 0.9733], ["O", "8f", 0.2055, 0.07, 0.6281]], "relaxed_in": "r²SCAN", "starting_structure": "a measured one from the Crystallography Open Database"}, "ground_state": {"method": "r²SCAN", "program": "our DFT code", "energy_above_hull_meV_per_atom": 0, "magnetic_order": "none"}, "notes_on_the_results": {"notes": ["Charges from +4 to −2 were calculated, in a supercell of 70 atoms whose images lie 9.7 Å apart. There, at one mean-value k-point, away from Γ, VASP relaxed 150 defect structures with PBEsol, and then, with r²SCAN, the best at each charge that the defect held. A relaxation stops, often at its first step in the second functional, once it is predicted to gain under 4 meV more in the first or 8 meV in the second, and that gain is counted. One that runs out of steps may have up to 50 meV left. The size correction (after Kumagai and Oba) uses a static permittivity of 17 to 58 by axis. Each of three sites of O had its own search through the charges. The numbers here are for the site O2, on which the defect costs least in r²SCAN, to within 0.05 eV, at a charge of +4.", "VASP then relaxed the perfect cell and seven of the defect's structures in HSE06, on the same lattice. The perfect cell's atoms moved by up to 0.05 Å, which gained 0.19 eV, and the defect's structures were given the same moves beforehand. The valence-band top is the perfect cell's highest level, moved by r²SCAN's step from its k-point to the true top. The gap of 4.10 eV is HSE06's by our DFT code on r²SCAN's structure, plus the 0.03 eV by which relaxing widened it at the cell's k-point.", "With r²SCAN, VASP also relaxed the states that are stable or nearly so in a larger supercell, of 168 atoms whose images lie 12.8 Å apart, and corrected them likewise. That changed their energies by +0.44 eV at +4, +0.26 eV at +3, +0.12 eV at +2, +0.05 eV at +1, −0.02 eV at 0, −0.01 eV at −1 and +0.05 eV at −2. HSE06 wasn't run in that cell, and its energies at those charges are given the same changes. A still larger cell might move a level by up to as much again, either way.", "As the Fermi level rises through the gap, the defect's charge goes from +4 to +1, then −2. (+4/+1) lies 3.23 eV above the valence-band top and 0.87 eV below the conduction-band bottom. It takes more than one electron at once (negative U), and there the charge +3 lies 0.59 eV higher and +2 lies 0.09 eV higher. (+1/−2) lies 3.36 eV above the valence-band top and 0.74 eV below the conduction-band bottom. It takes more than one electron at once (negative U), and there the charge 0 lies 0.03 eV higher and −1 lies 0.48 eV higher.", "Counting from the valence-band top, the study from r²SCAN's energies, in HSE06's gap of 4.07 eV on r²SCAN's structure, has (+4/+1) at 3.09 eV; (+1/−2) at 3.27 eV.", "At a charge of −2, it has 2 Nb at 1.86 to 1.89 Å, where O had 2 Nb at 1.78 to 2.07 Å, and lies 0.4 Å off the site. At a charge of +1, with one unpaired electron and 53% of the atoms' spin on one Nb, it has 1 O at 1.29 Å, where O had 2 Nb at 1.78 to 2.07 Å, and lies 0.9 Å off the site, and one O atom has moved 0.8 Å towards the defect's site. At a charge of +4, it has 2 O at 1.26 to 1.32 Å, where O had 2 Nb at 1.78 to 2.07 Å, and lies 1.7 Å off the site.", "The defect's own relaxation in HSE06 gained 0.04 eV at +4, 0.05 eV at +3, 0.04 eV at +2, 0.03 eV at +1, 0.04 eV at 0, 0.02 eV at −1 and 0.02 eV at −2.", "The following capture's numbers are only for information, and aren't settled, since one of its two states isn't counted as stable. At a charge of −2 the defect can capture a hole from the valence-band top, which frees 2.88 eV. The atoms then move, by 4.4 amu^½ Å in mass-weighted distance, and give 1.04 eV to phonons, so the emission peaks at 1.84 eV. Of that relaxation, 0.26 eV is the correction for the cell's size, mostly for the ions' polarisation beyond it. The motion and its forces are only those within the cell. By the forces that set off that motion, the phonons' mean energy is 63 meV, and so the Huang–Rhys factor is 17. That makes the band 0.60 eV wide at half its height in the cold, and 0.66 eV at 300 K. The two states' parabolas cross 0.81 eV up, which is the classical barrier to capture without light. Any error in HSE06's gap passes into these energies. This capture is at the level (−1/−2), 2.88 eV above the valence-band top and 1.22 eV below the conduction-band bottom. That isn't among the levels above, since the state at a charge of −1 misses being stable by 0.48 eV where it comes nearest. In that state, with one unpaired electron and 75% of the atoms' spin on one C and one Nb, it has 2 Nb at 1.90 to 2.07 Å, where O had 2 Nb at 1.78 to 2.07 Å.", "The levels on the other sites are only for information, and are from r²SCAN's energies in the first supercell, counted from HSE06's valence-band top. On O3 it costs 0.48 eV more in mid-gap, and has (+4/0) at 3.11 eV; (0/−2) at 3.11 eV. On O1 it costs 0.35 eV more in mid-gap, and has (+4/−2) at 3.14 eV.", "No charge more positive than +4 was calculated, though it may reach one, so a level may be missing. Only the nearest neighbours are listed, so longer bonds may be left out. An element's sites are numbered in the order in which the structure lists them."]}, "run_times": {"this_property": ["Our DFT code, r²SCAN single point (14 atoms, 60 k-points): 4 s on 4 vCPUs (AMD EPYC).", "Our DFT code, HSE06 single point with band energies (14 atoms, 36 k-points, bands at 7 k-points): 54 s on 16 vCPUs (AMD EPYC).", "Our DFT code, r²SCAN single point with band energies (14 atoms, 120 k-points, bands at 4 k-points): 5 s on 4 vCPUs (AMD EPYC).", "Our DFT code, r²SCAN DFPT Γ-point phonons, permittivity and Born charges with their ground state (14 atoms, 60 k-points, 60-point k-mesh for the density and further k-points of its own for the field's response): 16 s on 16 vCPUs (AMD EPYC).", "pydefect, finite-size charge corrections, 155 runs: 1 to 7 s each on 4 vCPUs, summing to 6.5 min.", "Its runs, timed or not, include those on the perfect crystal, and the semilocal search for the defect's structures."]}}